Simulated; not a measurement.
{"formula": "K3LaCe2S6", "space_group": "C2/m", "property": "magnetic ordering temperature, exchange couplings and magnons", "method": {"name": "r²SCAN+rVV10 fit to collinear orders' energies, with a classical Monte Carlo", "program": "The DFT code and UppASD 6.0.2", "known_error": "Our tests had too few crystals with such spins to give its error."}, "notes": ["These values belong to the calculated collinear order, which may well not be the real one, and another order would have others.", "The couplings are from the energies of collinear orders, with the relaxed crystal held. 16 runs were made, in cells of up to 24 atoms. The k-meshes have 30 to 63 points.", "The Curie–Weiss temperature is much rougher than an ordering temperature, and can have the wrong sign where couplings compete.", "With the same couplings, quantum spins S would have mean-field and Curie–Weiss temperatures (S + 1)/S times as large as these classical ones.", "The remaining notes are on the crystal's structure and ground state.", "r²SCAN leaves the 4f electron of trivalent Ce at the Fermi level, which can make an insulator a metal. A partly filled 4f shell has several states in r²SCAN, and a calculation can end in one that is up to 0.1 eV per atom above the lowest.", "r²SCAN+rVV10 can choose the wrong magnetic order, or give one to a crystal that really has none."], "caution": "Some of these results are doubtful; see the notes after them.", "structure": {"cell": {"a": 7.338, "b": 12.71, "c": 7.654, "beta": 108.64}, "sites": [["K", "2a", 0, 0, 0], ["K", "4g", 0, 0.3334, 0], ["La", "2d", 0, 0.5, 0.5], ["Ce", "4h", 0, 0.1667, 0.5], ["S", "4i", 0.2341, 0, 0.711], ["S", "8j", 0.2384, 0.3319, 0.7108]], "relaxed_in": "r²SCAN+rVV10", "starting_structure": "a calculated one from the Alexandria database"}, "values": {"curie_temperature_K": null}, "ground_state": {"method": "r²SCAN+rVV10", "program": "dft", "energy_above_hull_meV_per_atom": 0, "magnetic_order": "ferromagnetic", "kind_of_order_is_decided_in_this_method": false}, "notes_on_the_results": {"notes": ["Those differ slightly, which adds to the error of any difference between the runs, and can by itself fail a check.", "Because of the f moments of Ce, none of the figures below is given as a value.", "They are fitted to E = −Σ J e·e over pairs of unit vectors, so a positive J favours parallel spins. There are 7 couplings, out to 8.5 Å, which take in those of longer bonds. The fit has no separate term for one bond within that reach, at 8.47 Å, so its coupling is either missing or taken in by others. The fit misses the energies by 0.00 meV per spin, where those energies span 0.46 meV per spin. The spins are Ce 1.0 μB, by the orders' net moments. Spin–orbit coupling is left out, and the functional describes the f moments of Ce badly, so what follows may be far from the truth.", "The chief couplings in meV, each with the first atom's number of such neighbours: Ce–Ce +0.12 (2 at 4.24 Å), −0.03 (1 at 4.24 Å), +0.05 (4 at 7.34 Å), −0.02 (2 at 7.34 Å), 0.00 (4 at 7.65 Å), −0.03 (1 at 8.47 Å).", "All of one atom's couplings add up to: Ce +0.36 meV.", "In the model this order is stable against every small turn, so no spiral, canting or other order lies lower.", "In a classical Monte Carlo (UppASD) it orders at 0.83 K, against 1.4 K in mean field. The Curie–Weiss temperature is +1.4 K for these classical spins.", "Magnons, by UppASD's linear spin-wave theory without anisotropy: their band is 1.8 meV wide, and the stiffness D of ħω = Dq² is 2.5 meV Å², the geometric mean of three principal values that run from 0.66 to 6.1. That is an exchange stiffness A of 0.01 pJ/m.", "The fit has strong couplings of opposite signs at about 7.3 Å. They may stand in for a longer bond that it lacks, in which case its ordering temperature and magnons may be far off.", "The remaining notes are on the crystal's structure and ground state.", "The magnetic order is undecided, since the lowest states are too close to rank with confidence.", "The gap depends on the order: in r²SCAN+rVV10 and on the same k-points, another state, with opposed spins and no net moment, has a gap that is 0.11 eV wider.", "Beside the open 4f shell of trivalent Ce, the gap in r²SCAN+rVV10 usually opens at the 4f levels, and one of this size was typically a third of HSE06's in our tests."]}, "run_times": {"this_property": ["r²SCAN+rVV10 single point, 9 runs (spin-polarised): from 11 s to 48 s (both of those: 24 atoms, 32 k-points) on 16 vCPUs, summing to 4.4 min.", "r²SCAN+rVV10 single point, 7 runs (spin-polarised): from 45 s (12 atoms, 63 k-points) to 2.3 min (24 atoms, 32 k-points) on 16 vCPUs (Intel Xeon), summing to 10 min.", "UppASD, classical Heisenberg Monte Carlo temperature scan with the model's ground state and spin waves (2 spins and 14 couplings per cell, supercells of some thousands of spins): 16 s on 16 vCPUs (Intel Xeon).", "Together these used 3.9 vCPU-hours."]}}